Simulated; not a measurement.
{"formula": "GdCu3(OH)6Cl3", "space_group": "P-3m1", "property": "electric field gradients and quadrupole couplings", "method": {"name": "r²SCAN+U (U = 3 eV on Cu)", "program": "dft", "known_error": "In our tests on 74 crystals, none a known magnet or with a U, 83 quadrupole couplings lay typically 10% from the measured ones, but small ones can be far off, and in four salts with nearly degenerate d orbitals Fe's Mössbauer splittings were mostly 1.6 to 3 times too large."}, "notes": ["The gradients are for atoms at rest. Vzz is the tensor's principal value of largest size. A coupling is the size of eQVzz/h, for the isotope's tabulated quadrupole moment Q (Stone, IAEA, INDC(NDS)-0833, 2021). A site's number counts its element's sites in the structure's order.", "Spin–orbit coupling is left out, which can move the gradients at and beside Gd. In our tests it moved some heavy elements' by next to nothing, and Bi's in Bi₂Se₃ by over half.", "The gradient at Gd is less sure than the known error says: in our tests on three metals, Gd's was 0.4 to 1.6 times the measured one.", "The gradients are those of the magnetic state, whose order, uneven filling of the orbitals or slight distortion can give a site a gradient or an asymmetry that the structure's symmetry forbids. Where it makes a site's atoms differ, the largest is given. An NQR line leaves out the hyperfine field of that order, which would split it.", "Our tests had no ²H. Where water or a CH₃, NH₃ or NH₄ group turns, a measured coupling is an average, and can be far smaller.", "The remaining notes are on the crystal's structure and ground state.", "In our tests on ten oxides and oxychlorides of divalent Cu, the gap in r²SCAN with a U missed measured ones by 0.4 eV on average, and was from 1.0 too narrow to 0.4 too wide.", "r²SCAN+U can choose the wrong magnetic order, or give one to a crystal that really has none."], "caution": "Some of these results are doubtful; see the notes after them.", "values": {"sites": {"Gd": {"Vzz_1e21_V_per_m2": 16.1, "asymmetry": 0.01, "isotope": "155Gd", "quadrupole_coupling_size_MHz": 493, "highest_NQR_line_MHz": 246}, "Cu": {"Vzz_1e21_V_per_m2": -14.9, "asymmetry": 0.01, "isotope": "63Cu", "quadrupole_coupling_size_MHz": 79.4, "highest_NQR_line_MHz": 39.7}, "O": {"Vzz_1e21_V_per_m2": 9.19, "asymmetry": 0.85, "isotope": "17O", "quadrupole_coupling_size_MHz": 5.69, "highest_NQR_line_MHz": 1.54}, "H": {"Vzz_1e21_V_per_m2": 3.83, "asymmetry": 0.05, "isotope": "2H", "quadrupole_coupling_size_MHz": 0.265, "highest_NQR_line_MHz": 0.202}, "Cl1": {"Vzz_1e21_V_per_m2": 7.06, "asymmetry": 0.0, "isotope": "35Cl", "quadrupole_coupling_size_MHz": 13.9, "highest_NQR_line_MHz": 6.97}, "Cl2": {"Vzz_1e21_V_per_m2": 1.32, "asymmetry": 0.22, "isotope": "35Cl", "quadrupole_coupling_size_MHz": 2.6, "highest_NQR_line_MHz": 1.31}}}, "structure": {"cell": {"a": 6.814, "c": 5.601}, "sites": [["Gd", "1a", 0, 0, 0], ["Cu", "3e", 0.5, 0, 0], ["O", "6i", 0.193, 0.807, 0.1326], ["H", "6i", 0.2085, 0.7915, 0.3036], ["Cl", "1b", 0, 0, 0.5], ["Cl", "2d", "1/3", "2/3", 0.6332]], "relaxed_in": "r²SCAN+U (U = 3 eV on Cu)", "starting_structure": "a calculated one from the Open Quantum Materials Database"}, "ground_state": {"method": "r²SCAN+U", "program": "dft", "energy_above_hull_meV_per_atom": 0, "magnetic_order": "antiferromagnetic", "kind_of_order_is_decided_in_this_method": false}, "notes_on_the_results": {"notes": ["Among the atoms of Cu, Vzz lies along 3 different directions.", "By Löwdin's projections, Cu's d orbitals hold 9.26 electrons, and dxy + dx²−y² − (dxz + dyz)/2 − dz² is −0.67, with z along the axis of Vzz. These counts move charge from anions to cations, so they compare only between sites with like neighbours, and to about 0.03 electron. A positive imbalance makes Vzz more positive, but uneven p orbitals, which aren't counted, often outweigh it.", "Where the asymmetry is near 1, Vzz's sign and axis say little.", "The remaining notes are on the crystal's structure and ground state.", "The magnetic order is undecided, since the lowest states are too close to rank with confidence.", "In its magnetic order, a distortion shifts atoms by up to 0.03 Å, which is averaged out in the structure that is given.", "The electrons with a U may settle in several states, and this is the lowest that a search found in this cell."]}, "run_times": {"this_property": ["r²SCAN+U single point with electric field gradients (38 atoms, 144 k-points, spin-polarised): 1.8 min on 16 vCPUs (Intel Xeon).", "r²SCAN+U single point (38 atoms, 144 k-points, spin-polarised): 56 s on 16 vCPUs (AMD EPYC).", "Together these used 43 vCPU-minutes."]}}